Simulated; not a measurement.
{"formula": "Ni3CuGe", "space_group": "Cmcm", "property": "optical response and colour of a metal", "method": {"name": "r²SCAN", "program": "dft", "known_error": "In our tests on 21 metals, its reflectance near 633 nm missed the measured one by 4 percentage points in the median, but by 19 to 28 in copper, TiN and AuAl₂, and in an earlier test by 38 in VN."}, "notes": ["The spectrum is that of independent particles, without local fields or spin–orbit coupling. The free electrons' damping isn't calculated, but taken as 0.1 eV. The transitions between bands are smeared by 0.1 eV, and their lifetimes, which would smooth peaks and dips, are left out.", "A reflectance is a flat surface's at normal incidence, and the colour is that of its mirror reflection in daylight. They and ε are means over polarisations. The film is free-standing and has that mean ε, and the sunlight is AM1.5G. The sphere is far smaller than the wavelength, and a value for a range is a mean over photon energy.", "r²SCAN puts the filled d bands of Cu too high, so any transitions from them begin too low, in a true metal by some tenths of an eV.", "The lowest plasmon is taken as the first energy at which ε₁ rises through zero with an ε₂ under 2, or under 5 if that zero is sharp. The strongest peak of energy loss can lie far higher. Over 8 eV ε₁ often grazes zero, so the plasmon can be many eV wide, and another zero could have counted. Its energy hasn't been tested against measurement."], "structure": {"cell": {"a": 3.662, "b": 16.573, "c": 3.674}, "sites": [["Ni", "4c", 0, 0.05, 0.25], ["Ni", "4c", 0, 0.2503, 0.25], ["Ni", "4c", 0, 0.4501, 0.25], ["Cu", "4c", 0, 0.648, 0.25], ["Ge", "4c", 0, 0.8509, 0.25]], "relaxed_in": "r²SCAN", "starting_structure": "a calculated one from the Alexandria database"}, "values": {"unscreened_plasma_energy_of_free_electrons_eV": 5.04, "least_unscreened_plasma_energy_over_polarisations_eV": 4.51, "polarisation_of_plasmon_and_onset": "along b", "lowest_plasmon_eV": 17.42, "interband_onset_eV": null, "reflectance_percent": {"450 nm": 50, "550 nm": 56, "633 nm": 58, "650 nm": 58}, "permittivity_at_633_nm": {"ε1": -5.5, "ε2": 16}, "interband_ε2": {"0.5 eV": 69, "0.75 eV": 41, "1 eV": 30, "1.25 eV": 25, "1.5 eV": 21, "2 eV": 16, "3 eV": 10, "5 eV": 8.1}, "plasmonic_quality_−ε1/ε2_at_633_nm": 0.34, "colour_CIELAB": {"L*": 79, "a*": 0, "b*": 5, "C*": 5}, "sunlight_absorbed_by_an_opaque_piece_percent": 37, "daylight_through_a_10_nm_film_percent": 29, "width_of_hyperbolic_range_eV": 0.0, "absorption_of_a_small_sphere_in_water_um2_per_um3": {"400 to 700 nm": 20, "700 to 1350 nm": 5.6}, "mean_interband_ε2_from_800_to_2500_nm": 35}, "ground_state": {"method": "r²SCAN", "program": "dft", "energy_above_hull_meV_per_atom": 73, "magnetic_order": "none"}, "notes_on_the_results": {"notes": ["The free electrons' plasma energy is 5.04 eV (4.5 along a, 5.7 along b and 4.9 along c). The plasmon is given for light polarised along b, where the crystal conducts best. That polarisation's ε₁ first rises through zero at 3.99 eV, but with an ε₂ of 6.5 that is too damped to count as a plasmon. The lowest zero that is sharp, or has little loss, is the plasmon at 17.42 eV.", "Up to 8 eV, the mean ε₂ of the transitions between bands has a local peak of 9.3 at 5.7 eV. For light polarised along b, the ε₂ of the transitions between bands is already over 1 at 0.3 eV, the lowest energy that is looked at, so no onset is given. A clear window, in which it stays under 1 just above the plasmon, is looked for only where the plasmon lies under 5 eV.", "At 633 nm, by axis, ε is −1.6 + 15i along a, −13 + 18i along b and −1.8 + 16i along c. Depending on the polarisation, it reflects 52% along a, 69% along b and 52% along c, a contrast of 17 points.", "The absorption of a small sphere of it in water has no strong, clear peak between 0.5 and 5 eV, but rises to 47 μm² per μm³ by 5 eV. The sphere's plasmon needs ε₁ near −3.5 and a small ε₂.", "From 5.74 eV to 6.24 eV, ε₁ is negative for one polarisation and positive for another, and that is the widest of several such stretches. But to count as hyperbolic it has to be larger in size than ε₂ in both, and no such range is 0.05 eV wide. Within that stretch it comes nearest at 5.80 eV, where ε is 0.61 + 8.1i along a, −0.72 + 9.7i along b and −0.38 + 9.8i along c."]}, "run_times": {"this_property": ["r²SCAN single point with independent-particle optics (10 atoms, 540 k-points, 270-point k-mesh for the optics, 156 bands, k·p interpolation between the k-points): 3.8 min on 4 vCPUs (Intel Xeon)."]}}